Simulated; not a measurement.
{"property": "formation energy and charge levels of a defect in a 2D semiconductor or insulator", "host": "monolayer MoSe₂ (2H)", "formula": "MoSe2", "defect": "the atoms of NH on a site of Se", "symbol": "NH_Se", "series": ["Groups on a site of Se, in monolayer MoSe₂, with what is put in changing", "Monolayers with NH on the site of an anion, with the host changing"], "method": "Plane-wave PAW DFT in our DFT code, on a free-standing monolayer that repeats only in its plane, with no symmetry and no vibrations. r²SCAN+rVV10 made 83 rough relaxations in a cell of 48 sites at one k-point, from different sites, remade bonds, random moves and net spins, and from the lowest neutral shapes among 120 relaxations in the learned potential PET-MAD and in another. r²SCAN+rVV10 relaxed the lowest few at each charge in the main cell of 108 sites at Γ, and HSE06, which has no dispersion here, relaxed the lowest few of those, and each charge's shape at the next. r²SCAN+rVV10 also tried HSE06's lowest. rev-vdW-DF2 relaxed only r²SCAN+rVV10's lowest, or failing that HSE06's. Each of these three functionals has its own lattice, which is held. Forces were brought under 0.025 eV/Å. The charges from −2 to +2 were tried. The screened hybrid is a single point on HSE06's structure. It is r²SCAN with a share of exact exchange that follows the sheet's calculated screening, from 6% at short range to 100% at long range. Spin–orbit coupling is only in the values that name it, which are single points with any moment along the normal. Each listed charge's lowest state in the main cell was tested by our DFT code's search for lower electronic states. A charged cell is corrected to a lone defect by our own form of the dielectric-slab correction (after Komsa and others, Phys. Rev. X 4, 031044), with r²SCAN+rVV10's static polarisabilities and the far atoms' potentials. The large cell has 243 sites.", "lab_check_and_known_error": "This kind missed its lab check for levels, sites and ionisation energies, and passed it for the type of doping. The levels were measured by tunnelling in Mo and W dichalcogenides on substrates, while these sheets are free, and are themselves uncertain by 0.1 to 0.35 eV. With spin–orbit shifts added, HSE06's one-electron levels missed 21 measured depths by 0.30 eV on average (14% of the gap, against a mark of 10%), mostly by being shallower, and ordered 87% of clearly different pairs rightly. Its charge transition levels missed 12 by 0.29 eV (15%), the screened hybrid's by 0.27 (14%), and both ordered only 55% rightly. HSE06 had the measured type of doping in 24 of 26 cases, and the site, shape or spin in 10 of 14, some of them measured on thicker crystals, and two hosts' ionisation energies missed by 3% on average. Before doubtful measurements were set aside those were 25 of 29, 10 of 15 and, for three hosts, 6%. No formation energy was checked against a measurement. In r²SCAN+rVV10, and mostly in Mo and W dichalcogenides, a cell about twice as large moved formation energies and levels by 0.02 eV on average (under 1% of the mean energy or gap), though a shallow carrier's can move by 0.2. In that functional VASP repeated 49 formation energies to 0.02 eV on average (0.7% of their mean size), and 99 levels to under 0.01 eV (0.3% of the gap). In 59 cases from across this kind, a search with three times the starts found an HSE06 state that was over 0.1 eV lower (4% of a typical gap) at 10 of 195 charges, by up to 0.85 eV, though at none in a Mo or W dichalcogenide.", "definitions": "A defect counts as named while its guests stay near their sites and no other atom leaves its own by most of a bond. Other defects of the same atoms, such as swaps, weren't searched in full. Charge transition levels are thermodynamic, between the lowest shapes and spins found at each charge, and include the weakly screened energy of charging a sheet in vacuum. Of the band gaps, only the screened hybrid's and G₀W₀'s have that energy too, so a level just beyond another method's edge (a negative depth) can be inside a free sheet's gap. The screened hybrid's depths can be a few tenths of an eV too large, as its gap is mostly wider than G₀W₀'s and lacks spin–orbit coupling. A substrate or a dielectric would narrow the gap, and make donors and acceptors shallower. A carrier spreads over the cell if its mean weight on the outer half of the atoms is over 60% of that on all. A charge that is only such a carrier isn't counted, and a method that doesn't hold a charge has no value for its levels. A defect that is positive at mid-gap acts as a donor, and one that is negative as an acceptor, while a neutral one may still be a deep trap. There two charges are given where a level lies within 0.1 eV, and a neutral defect's spread carrier counts as given up. The screening length is 2π times the in-plane polarisability. One-electron levels are Kohn–Sham eigenvalues above that method's valence band, aligned by the far atoms with no charge correction. They're among the ten bands on either side of the last filled one, less those that spread over the cell. Without spin or spin–orbit coupling each holds two electrons. HSE06's solid reservoirs have r²SCAN+rVV10's cells, which are scaled to its own minimum unless they hold layers, chains or molecules. In a limit that is rich in one of the host's elements, the monolayer sets the other's, and no further compound is considered. A method in which the monolayer is unstable against its elements has no such limits. Heights count from the bent sheet, and nearest atoms are in Å from the defect's middle, with z along the normal. Moments are Hirshfeld's. A small v is a vacancy.", "notes": ["In r²SCAN+rVV10 the level to the charge +2 lies well inside the valence band, and isn't listed.", "In r²SCAN+rVV10 the level to the charge +1 lies well inside the valence band, and isn't listed.", "At the charge -1, HSE06 didn't hold a further electron at the defect.", "At the charge -2, r²SCAN+rVV10 didn't hold a further electron at the defect."], "host_values": {"lattice_constants_Å": {"HSE06": [3.281], "r²SCAN+rVV10": [3.304], "rev-vdW-DF2": [3.304]}, "bonds_in_HSE06_Å": {"Mo–Se": [2.51]}, "band_gap_eV": {"HSE06": 1.98, "screened hybrid": 2.44, "r²SCAN+rVV10": 1.57, "rev-vdW-DF2": 1.49, "r²SCAN+rVV10 with spin–orbit coupling": 1.46, "G₀W₀ from r²SCAN, on HSE06's structure": 2.18}, "valence_band_from_the_vacuum_eV": {"HSE06": -5.72, "screened hybrid": -5.99, "r²SCAN+rVV10": -5.58, "rev-vdW-DF2": -5.53, "r²SCAN+rVV10 with spin–orbit coupling": -5.48}, "static_screening_length_in_r²SCAN+rVV10_Å": 49.5, "carriers_trapped_by_the_perfect_sheet": {"about": "In the same cells and methods, the sheet with no defect was searched for a pair of holes or of electrons that traps itself, from joined atoms and broken bonds, and in HSE06 for a single carrier, from a few distortions. A positive depth means that they are lower trapped than in the band, and a negative one that the state is metastable. No barrier to trapping was calculated, and none of this was checked against a measurement.", "states": [{"carriers": "an electron", "structure_in_HSE06": "No bond is made or broken. The largest moment is 0.53 μB, on Mo.", "transition": "(0/-1)", "below_the_conduction_band_eV": {"HSE06": -0.29, "screened hybrid": -0.07}}]}, "formation_energy_eV_per_formula_unit": {"HSE06": -2.31, "r²SCAN+rVV10": -2.05, "rev-vdW-DF2": -1.85}}, "formation_energy_when_neutral_eV": {"from N₂ gas, H₂ gas and solid Se (P3_121)": {"HSE06": 0.19, "r²SCAN+rVV10": -0.08, "rev-vdW-DF2": -0.09, "r²SCAN+rVV10 in the large cell": -0.09}, "on the two limits": "They are lower bounds, since a guest's own compounds with the host's elements may form first, which can raise them by several eV.", "Mo-rich, with N from N₂ gas and H from H₂ gas": {"HSE06": -0.97, "r²SCAN+rVV10": -1.11, "rev-vdW-DF2": -1.02}, "Se-rich, with N from N₂ gas and H from H₂ gas": {"HSE06": 0.19, "r²SCAN+rVV10": -0.08, "rev-vdW-DF2": -0.09}}, "charge_with_the_Fermi_level_at_mid_gap": {"HSE06": "0", "screened hybrid": "0", "r²SCAN+rVV10": "0", "rev-vdW-DF2": "0"}, "charges_stable_within_the_gap": {"HSE06": [0], "screened hybrid": [0]}, "charge_transition_levels": [], "agreement_of_the_methods": "HSE06, r²SCAN+rVV10 and rev-vdW-DF2 disagree on the sign of the formation energy from the elements, and span 0.28 eV, or 147% of the largest. HSE06, screened hybrid, r²SCAN+rVV10 and rev-vdW-DF2 agree on its charge at mid-gap.", "states": [{"charge": 0, "method": "HSE06", "net_spin_μB": 0, "structure": "One N lies 0.65 Å inwards from a site of Se, with 1 H at 1.01 Å and 3 Mo at 2.08 Å. One H lies 0.36 Å outwards from a site of Se, with 1 N at 1.01 Å.", "Bader_charges_e": ["N -1.29", "H +0.40"], "one_electron_levels_in_the_gap_eV": {"HSE06": [], "r²SCAN+rVV10 with spin–orbit coupling": []}, "nearest_atoms": ["N 0.00 0.00 0.92", "H 0.00 0.00 1.94", "Mo 0.00 -1.81 -0.11", "Mo -1.56 0.90 -0.12", "Mo 1.56 0.90 -0.11", "Se 0.00 0.00 -1.87", "Se -1.59 -2.77 1.59", "Se 1.60 -2.77 1.59", "Se 3.20 0.00 1.59", "Se 1.60 2.77 1.59", "Se -3.19 0.00 1.59", "Se -1.60 2.77 1.59"]}], "lowest_neutral_shapes_of_the_search": [{"method": "r²SCAN+rVV10, roughly, in the small cell", "above_the_lowest_eV": 0.0, "net_spin_μB": 0, "structure": "One N lies 0.65 Å inwards from a site of Se, with 1 H at 1.02 Å and 3 Mo at 2.10 Å. One H lies 0.36 Å outwards from a site of Se, with 1 N at 1.02 Å."}, {"method": "r²SCAN+rVV10, roughly, in the small cell", "above_the_lowest_eV": 1.86, "net_spin_μB": 0, "structure": "One N lies 0.72 Å inwards from a site of Se, with 3 Mo at 2.01 Å. One H lies 0.15 Å from the sheet's middle plane, in a hollow, with 3 Mo at 1.87 (×2) and 1.88 Å."}, {"method": "r²SCAN+rVV10, roughly, in the small cell", "above_the_lowest_eV": 2.4, "net_spin_μB": 0, "structure": "One N lies 0.73 Å inwards from a site of Se, with 3 Mo at 2.00 (×2) and 2.02 Å. One H lies 0.14 Å beyond the sheet's outer plane of atoms, bridging two atoms, with 1 Se at 1.66 Å and 1 Mo at 1.86 Å."}], "run_times": ["r²SCAN+rVV10 single point in our DFT code (48 atoms): 16 s on 4 vCPUs (AMD EPYC).", "r²SCAN+rVV10 rough relaxations of the search, up to eight in turn, in our DFT code, 18 runs (49 atoms): 54 to 1,738 s each on 4 vCPUs (AMD EPYC, Intel Xeon).", "relaxations with a learned potential, and not DFT (49 atoms): 3 s on one shared H100.", "relaxations with the learned potential PET-MAD, and not DFT (49 atoms): 84 s on 16 vCPUs (Intel Xeon).", "r²SCAN+rVV10 single point in our DFT code, 3 runs (108 to 109 atoms): 47 to 76 s each on 16 vCPUs (AMD EPYC).", "r²SCAN+rVV10 relaxation in our DFT code, 11 runs (109 atoms): 75 to 349 s each on 16 vCPUs (AMD EPYC, Intel Xeon).", "HSE06 single point in our DFT code (108 atoms): 20 s on one H200.", "HSE06 relaxation in our DFT code (109 atoms): 17 s on one H200.", "HSE06 relaxation in our DFT code (109 atoms): 44 s on one H100.", "HSE06 search for a lower electronic state in our DFT code (109 atoms): 64 s on one H200.", "r²SCAN+rVV10 search for a lower electronic state in our DFT code (109 atoms): 633 s on 16 vCPUs (AMD EPYC).", "screened hybrid single point in our DFT code (108 atoms): 43 s on one H200.", "screened hybrid single point with a search for a lower electronic state in our DFT code (109 atoms): 52 s on one H200.", "rev-vdW-DF2 single point in our DFT code (108 atoms): 37 s on 16 vCPUs (AMD EPYC).", "rev-vdW-DF2 relaxation with a search for a lower electronic state in our DFT code (109 atoms): 96 s on 16 vCPUs (AMD EPYC).", "r²SCAN+rVV10 spin–orbit single point in our DFT code (108 atoms): 20 s on one H200.", "r²SCAN+rVV10 spin–orbit single point with a search for a lower electronic state in our DFT code (109 atoms): 23 s on one H200.", "r²SCAN+rVV10 single point in our DFT code (243 atoms): 16 s on one H100.", "r²SCAN+rVV10 relaxation in our DFT code (244 atoms): 20 s on one H200."]}